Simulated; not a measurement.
{"formula": "Mg2TaNi3Bi3", "space_group": "Cc", "property": "Bader charges", "method": {"name": "r²SCAN, with Bader's analysis of the density", "program": "our DFT code", "known_error": "In our tests on over 100 crystals, our DFT code's and VASP's mean charges of an element differed by 0.01 e in the median, and by about 0.3 e at most, in perchlorates, where our DFT code's match a calculation with all the electrons."}, "notes": ["Sites are numbered by element in the order of the structure's list, and are given only where an element's atoms differ by 0.05 e or more.", "A Bader charge is not an oxidation state: in a salt it's usually smaller, and in an alloy it also counts how the atoms share the space.", "Our own script averages the atoms' charges, and gives any maximum of the density on a bond between two like atoms of a non-metal or metalloid to those atoms.", "The values leave out spin–orbit coupling.", "The remaining notes are on the crystal's structure and ground state.", "Without spin–orbit coupling, the gap in r²SCAN of a compound of Pb, Bi or Po can be far wider than the real one, as it is in PbTe and Bi₂Te₃."], "caution": "The crystal's structure or ground state is in some doubt; see the notes after the results.", "values": {"mean_charges_e": {"Mg": 1.6, "Ta": 1.22, "Ni": -0.88, "Bi": -0.58}, "charges_of_unlike_sites_e": {"Ni1": -0.9, "Ni2": -0.91, "Ni3": -0.84}, "mean_basin_volumes_Å3": {"Mg": 6.3, "Ta": 16.9, "Ni": 17.9, "Bi": 30.5}}, "structure": {"cell": {"a": 7.55, "b": 13.057, "c": 7.527, "beta": 109.44}, "sites": [["Mg", "4a", 0, 0.0835, 0], ["Mg", "4a", 0.0088, 0.2519, 0.5007], ["Ta", "4a", 0.0096, 0.4179, 0.0068], ["Ni", "4a", 0.3593, 0.4164, 0.1212], ["Ni", "4a", 0.3896, 0.2378, 0.621], ["Ni", "4a", 0.3951, 0.0735, 0.142], ["Bi", "4a", 0.2473, 0.0837, 0.7575], ["Bi", "4a", 0.2588, 0.246, 0.2505], ["Bi", "4a", 0.2628, 0.4115, 0.7505]], "relaxed_in": "r²SCAN", "starting_structure": "a calculated one from the Open Quantum Materials Database"}, "ground_state": {"method": "r²SCAN", "program": "our DFT code", "energy_above_hull_meV_per_atom": 95, "magnetic_order": "none"}, "notes_on_the_results": {"notes": ["The remaining notes are on the crystal's structure and ground state.", "The ground state's band edges weren't searched for again with spin–orbit coupling, so its gap with that may be too wide."]}, "run_times": {"this_property": ["Our DFT code, r²SCAN single point with Bader charges (18 atoms, 5×5×5 k-mesh): 52 s on 16 vCPUs (AMD EPYC)."]}}